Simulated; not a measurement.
{"formula": "Rb2LiUSe4", "space_group": "P2/m", "property": "band gap", "method": {"name": "HSE06, without phonons or spin–orbit coupling", "program": "dft", "known_error": "We have no test on such magnets, and in our tests on four magnetic dioxides of actinides HSE06 missed the measured gap by 0.3 eV on average."}, "notes": ["Whether the gap is direct is judged in the zone of the magnetic cell, which is twice as large as the crystal's primitive cell and folds its bands.", "Spin–orbit coupling, which is left out, splits a partly filled f shell, and may change this gap markedly.", "The remaining notes are on the crystal's structure and ground state.", "A partly filled 5f shell has several states in r²SCAN, and a calculation can end in one that is up to 0.1 eV per atom above the lowest, with another gap and another ranking of the magnetic orders.", "The ground state's moments on uranium are the spins alone, without the orbital moments that spin–orbit coupling brings. The real moments on uranium, and their order, may be quite different, or they may vanish.", "r²SCAN puts the filled 5f levels of uranium too high and the empty ones too low, so the real gap may be much wider than r²SCAN's.", "r²SCAN+rVV10 can choose the wrong magnetic order, or give one to a crystal that really has none."], "values": {"band_gap_eV": 1.8, "gap_type": "direct", "least_direct_gap_eV": 1.8, "band_gap_with_spin_orbit_eV": null}, "structure": {"cell": {"a": 7.013, "b": 4.273, "c": 8.157, "beta": 107.14}, "sites": [["Rb", "1a", 0, 0, 0], ["Rb", "1e", 0.5, 0.5, 0], ["Li", "1f", 0, 0.5, 0.5], ["U", "1g", 0.5, 0, 0.5], ["Se", "2m", 0.2504, 0, 0.6913], ["Se", "2n", 0.2746, 0.5, 0.3099]], "relaxed_in": "r²SCAN+rVV10", "starting_structure": "a calculated one from the Alexandria database"}, "ground_state": {"method": "r²SCAN+rVV10", "program": "dft", "energy_above_hull_meV_per_atom": 44, "band_gap_eV": 0.97, "band_gap_with_spin_orbit_eV": 0.81, "magnetic_order": "antiferromagnetic"}, "notes_on_the_results": {"notes": ["HSE06 with spin–orbit coupling isn't set up here for magnets. The change that the coupling makes in r²SCAN+rVV10 would leave a gap of 1.65 eV, but what it does to this partly filled shell there needn't hold in HSE06."]}, "run_times": {"this_property": ["HSE06 single point with band energies (16 atoms, 24 k-points, bands at 6 k-points, spin-polarised): 15 min on 16 vCPUs (Intel Xeon).", "HSE06 single point with band energies (16 atoms, 24 k-points, bands at 6 k-points, spin-polarised): 8.6 min on 32 vCPUs (Intel Xeon).", "PBEsol+U single point, 2 runs (16 atoms, 6 k-points, spin-polarised): 16 to 42 s each on 4 vCPUs (Intel Xeon).", "PBEsol+U search for the lowest filling of the orbitals (16 atoms, 6 k-points, spin-polarised, light settings): 92 s on 4 vCPUs (Intel Xeon).", "Together these used 8.7 vCPU-hours."]}}